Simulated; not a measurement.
{"formula": "AgPa2NbO8", "space_group": "I-4", "property": "relaxed structure and formation energy", "method": {"name": "r²SCAN", "program": "dft", "known_error": "On compounds of Pa to Cm in our tests, with or without rVV10, it missed over 50 measured formation enthalpies by 0.07 to 0.08 eV per atom and 147 volumes by 2.2% on average. Its competing phases and elements may have used any of our builds. Put on one zero, their energies agreed within 0.13 meV per atom in nine of ten, but about one magnetic run in fifty ended in another state."}, "notes": ["A learned potential took the relaxation's first steps, and DFT finished it. No distortion of lower symmetry was looked for, except any that an order of spins or orbitals brings, so the crystal may be unstable against one.", "The values with spin–orbit coupling rest on a further run, with no atom moved. All the others leave it out. With Pa to Cm we haven't tested the coupling's effect on the formation energy against measurement, and it can differ much between functionals and between programs.", "The hull is built from a list of measured and predicted phases of these elements, in the same method. Most of those were relaxed by a learned potential and then loosely by DFT, which in a few left the potential's cell as it was.", "In our tests the cohesive energies of 22 transition metals missed by 0.4 eV per atom on average, and a compound carries its elements' errors in proportion.", "In our tests the cohesive energies of Th to Cm missed by up to 1 eV per atom.", "A label such as Pa1 counts that element's sites, in the structure's order.", "The formation energy is relative to fcc Ag, tetragonal Pa, bcc Nb and O₂ molecules.", "Our list of phases has no other structure of this formula, so none was compared.", "Few compounds of Pa have been made, so a missing competing phase is likelier than usual.", "Protactinium has no stable isotope, so this crystal is radioactive.", "Where empty 5f levels set the gap, that in r²SCAN can be far narrower than a hybrid functional's, and we haven't tested it against measurement.", "With spin–orbit coupling a gap in r²SCAN is usually too narrow, so it needn't be nearer the real one than the gap without."], "structure": {"cell": {"a": 5.385, "c": 10.89}, "sites": [["Ag", "2a", 0, 0, 0], ["Pa", "2b", 0, 0, 0.5], ["Pa", "2c", 0, 0.5, 0.25], ["Nb", "2d", 0, 0.5, 0.75], ["O", "8g", 0.1837, 0.2835, 0.3924], ["O", "8g", 0.1906, 0.2774, 0.6562]], "relaxed_in": "r²SCAN", "before_relaxation": {"source": "a calculated one from the Alexandria database", "space_group": "I-4", "cell": {"a": 5.448, "c": 10.954}, "sites": [["Ag", "2a", 0, 0, 0], ["Pa", "2b", 0, 0, 0.5], ["Pa", "2c", 0, 0.5, 0.25], ["Nb", "2d", 0, 0.5, 0.75], ["O", "8g", 0.1803, 0.2848, 0.3932], ["O", "8g", 0.1896, 0.2744, 0.6562]]}}, "values": {"formation_energy_eV_per_atom": -3.08, "energy_above_hull_meV_per_atom": 37, "cohesive_energy_eV_per_atom": 6.81, "band_gap_eV": 2.12, "gap_is_direct": false, "least_direct_gap_eV": 2.24, "density_g_per_cm3": 8.32, "volume_Å3_per_atom": 13.16, "magnetic_order": "none", "formation_energy_with_spin_orbit_eV_per_atom": -3.095, "band_gap_with_spin_orbit_eV": 1.93, "least_direct_gap_with_spin_orbit_eV": 2.02, "dimensions_of_bonding": 3, "is_polar": false, "nearest_neighbours_Å": {"Nb–O": 1.88, "Pa–O": 2.16, "Ag–O": 2.37}, "neighbours": {"Ag": "8 O (4 at 2.37 and 4 at 2.67 Å) [distorted AgO₈ cube]", "Pa1": "8 O (4 at 2.16 and 4 at 2.49 Å) [distorted PaO₈ cube]", "Pa2": "8 O (4 at 2.18 and 4 at 2.46 Å)", "Nb": "4 O at 1.88 Å [NbO₄ tetrahedron, angles 107 to 114°]", "O1": "2 Pa at 2.16 and 2.18 Å and 1 Ag at 2.37 Å", "O2": "1 Nb at 1.88 Å, 2 Pa at 2.46 and 2.49 Å and 1 Ag at 2.67 Å"}, "shortest_distances_of_other_pairs_Å": {"Ag–Pa": 3.81, "Pa–Nb": 3.81, "Ag–Nb": 3.83, "Pa–Pa": 3.83}, "lowest_mixture_of_other_formulas": [{"formula": "Pa2O5", "space_group": "R-3m", "share_of_atoms": 0.583, "formation_energy_eV_per_atom": -3.848, "structure_is_from": "our own calculations"}, {"formula": "AgNbO3", "space_group": "C2/m", "share_of_atoms": 0.417, "formation_energy_eV_per_atom": -2.095, "structure_is_by_analogy": true}], "energy_above_that_mixture_meV_per_atom": 37}, "notes_on_the_results": {"notes": ["Through its 8 O, Ag shares edges with 8 Pa, and corners with 4 Nb. Through its 8 O, each Pa shares edges with 4 Ag and 4 Pa, and corners with 4 Nb. Through its 4 O, Nb shares corners with 4 Ag and 8 Pa.", "The AgNbO₃ in the mixture lies 15 meV per atom below a measured form, which is in space group Pbcm (COD 1100916).", "No moments survive from a start with parallel spins.", "The band gap is indirect, from the zone-boundary point k = (0, 0, 1) to a point near k = (0.44, 0.04, 0.03). The least direct gap lies at the zone-boundary point k = (0, 0, 1). Here k is in the reciprocal axes of the conventional cell."]}, "run_times": {"relaxation_and_ground_state": ["The learned potential PET-MAD, first guess at the structure, which DFT may not use (12 atoms): 10 s on 4 vCPUs (Intel Xeon).", "r²SCAN single point, 3 runs (12 atoms): from 15 s (36 k-points) to 42 s (245 k-points) on 4 vCPUs (Intel Xeon), summing to 80 s.", "r²SCAN relaxation (12 atoms, 75 k-points, 5 steps): 27 s on 4 vCPUs (Intel Xeon).", "r²SCAN single point with band energies, 2 runs (12 atoms, 75 k-points): 19 s (bands at 26 k-points) and 31 s (bands at 82 k-points) on 4 vCPUs (Intel Xeon).", "r²SCAN+SOC single point with band energies (12 atoms, 36 k-points, bands at 10 k-points): 53 s on 4 vCPUs (Intel Xeon).", "r²SCAN+SOC single point with band energies (12 atoms, 36 k-points, with a search for the band edges over many further k-points): 6 s on 16 vCPUs (AMD EPYC).", "Together these used 16 vCPU-minutes."]}}